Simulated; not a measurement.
{"formula": "Sr3PtAg3", "space_group": "C2/m", "property": "orbital make-up of the electronic states", "method": {"name": "r²SCAN, with Löwdin's projections of the states", "program": "our DFT code", "known_error": "In our tests on 61 crystals, our DFT code and VASP agreed within 0.05 eV on a centre and 1 point on a share nine times in ten, but another choice of orbitals often changes a share by 10 to 60% of itself, and typically moves a centre by 0.1 eV, or by 0.3 for an early metal's d and 0.7 for a metal's p."}, "notes": ["Our DFT code projects the states on free atoms' orbitals, made orthogonal by Löwdin's method, and our own script averages over energy, so counts and shares are approximate.", "A shell's centre is the mean energy of the middle 80% of its filled states, over all its element's atoms, and its marks are the means around their 10% and 90% points. Its count includes its share of the bonds, so a formally empty shell has one too.", "Energies are from the Fermi level, and states are counted down to −12 eV. A shell may have gaps between its marks, so its centre is a mean and needn't be a level. Weight in a distant band can pull a mark far out, and the centre too.", "Densities of states are of both spins, and are converged to about 5%, except beside narrow peaks and in dips. Those at the Fermi level are averaged over about 0.1 eV, so beside a steep edge they take in its tail.", "The empty d shell of Sr is projected on for the shares, and not for the counts.", "The d shell of Sr is wide enough to take in part of the neighbours' states, so its weight at the Fermi level can be too high.", "These states are calculated without spin–orbit coupling, which would split Pt 5d."], "caution": "Some of these results are doubtful; see the notes after them.", "values": {"filled_shells": {"Pt 5d": {"electrons_per_atom": 9.5, "centre_eV": -2.45, "lower_mark_eV": -4.2, "upper_mark_eV": -1.8}, "Ag 4d": {"electrons_per_atom": 9.9, "centre_eV": -5.0, "lower_mark_eV": -5.6, "upper_mark_eV": -4.2}}, "states_at_the_fermi_level_per_eV_per_atom": 0.41, "mean_states_per_eV_per_atom_in_ranges_from_the_fermi_level": {"−1.5 to 0 eV": 0.32, "−0.3 to 0 eV": 0.35, "0 to 0.3 eV": 0.49, "0 to 1.5 eV": 0.64}, "shares_at_the_fermi_level_percent": {"Sr 4d": 50, "Pt 5d": 6, "Ag 4d": 3, "the rest": 41}, "states_at_the_fermi_level_per_eV_per_atom_of_its_element": {"Sr 4d": 0.48, "Pt 5d": 0.17, "Ag 4d": 0.029}}, "structure": {"cell": {"a": 11.594, "b": 4.453, "c": 16.584, "beta": 110.45}, "sites": [["Sr", "4i", 0.0814, 0, 0.4061], ["Sr", "4i", 0.1018, 0, 0.9222], ["Sr", "4i", 0.2611, 0, 0.2383], ["Pt", "4i", 0.242, 0, 0.6297], ["Ag", "4i", 0.3847, 0, 0.4428], ["Ag", "4i", 0.393, 0, 0.9227], ["Ag", "4i", 0.4542, 0, 0.7685]], "relaxed_in": "r²SCAN", "starting_structure": "a calculated one from the Alexandria database"}, "ground_state": {"method": "r²SCAN", "program": "our DFT code", "energy_above_hull_meV_per_atom": 58, "magnetic_order": "none"}, "notes_on_the_results": {"notes": ["Within 1.5 eV of the Fermi level the density of states, per eV and atom and averaged over about 0.1 eV, is highest (0.86) at +1.40 eV. Within 1.5 eV of the Fermi level it is lowest (0.28) at −1.00 eV.", "The rest of the states lies in shells that aren't named, such as most elements' outer s, or in no orbital, as between the atoms. At the Fermi level it is so large that the named shells are a poor description. Most metals' empty p shells aren't projected on, so their neighbours' counts and shares take in part of that weight."]}, "run_times": {"this_property": ["Our DFT code, r²SCAN single point with density of states, 2 runs (14 atoms, 9×9×9 k-mesh, 16×16×16 k-mesh for the density of states): 3.0 to 10 min each on 16 vCPUs.", "Of these, the runs added for the analysis of the shells (methods run: r²SCAN) used 2.8 vCPU-hours.", "Of these, the runs added for the analysis of the Fermi level (methods run: r²SCAN) used 49 vCPU-minutes.", "A calculation may also rest on runs that weren't added for it."]}}